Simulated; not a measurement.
{"formula": "CrWMoO6", "space_group": "P-31c", "property": "magnetic ground state among collinear orders", "method": {"name": "r²SCAN+U (U = 1 eV on Cr, 3 eV on W and 2.7 eV on Mo)", "program": "dft", "known_error": "On oxides and halides with a U in our tests, it told rightly whether a magnet has a net moment or is an antiferromagnet in 158 of 184, missed measured ordered moments by 0.3 μB on average, and gave an order to 10 of 11 that really have none. Its competing phases and elements may have used any of our builds. Put on one zero, their energies agreed within 0.13 meV per atom in nine of ten, but about one magnetic run in fifty ended in another state."}, "notes": ["The moments are spins alone, and a site's is that within a sphere whose radius is about 0.4 of its atom's shortest bond. That holds only a third to three quarters of a 4d or 5d ion's spin.", "The values with spin–orbit coupling rest on a further run, with no atom moved and the spins started along c. All the others leave it out.", "The gap in r²SCAN+U may be too narrow, but a U on Mo or W can also open a gap in a crystal that is really a metal."], "caution": "Some of these results are doubtful; see the notes after them.", "values": {"magnetic_order": "ferromagnetic", "kind_of_order_is_decided_in_this_method": true, "net_moment_μB_per_formula_unit": 6.0, "magnetisation_T": 0.7, "site_moments_μB": {"Cr": 2.45, "W": 0.11, "Mo": 1.79}, "with_spin_orbit": {"sizes_of_spin_moments_μB": {"Cr": 2.44, "Mo": 1.79}, "net_spin_moment_μB_per_formula_unit": 5.99}, "without_it_on_the_same_k_points": {"sizes_of_spin_moments_μB": {"Cr": 2.45, "Mo": 1.79}, "net_spin_moment_μB_per_formula_unit": 6.0}, "list_of_orders": [{"order": "parallel spins", "energy_meV_per_magnetic_atom": 0}, {"order": "spins opposed in half of the Cr–Mo pairs at 3.69 Å, all of the Mo–Mo pairs at 4.54 Å and all of the Cr–Cr pairs at 5.39 Å", "energy_meV_per_magnetic_atom": 6.1}, {"order": "spins opposed in half of the Cr–Mo pairs at 3.69 Å, all of the Mo–Mo pairs at 4.54 Å and none of the Cr–Cr pairs at 5.39 Å", "energy_meV_per_magnetic_atom": 6.6}, {"order": "Cr opposed to Mo (spins opposed in all of the Cr–Mo pairs at 3.69 Å, none of the Mo–Mo pairs at 4.54 Å and none of the Cr–Cr pairs at 5.39 Å)", "energy_meV_per_magnetic_atom": 18.8}]}, "structure": {"cell": {"a": 5.044, "c": 9.071}, "sites": [["Cr", "2c", "1/3", "2/3", 0.25], ["W", "2d", "2/3", "1/3", 0.25], ["Mo", "2b", 0, 0, 0], ["O", "12i", 0.0099, 0.3532, 0.6341]], "relaxed_in": "r²SCAN+U (U = 1 eV on Cr, 3 eV on W and 2.7 eV on Mo)", "starting_structure": "a calculated one from the Alexandria database"}, "ground_state": {"method": "r²SCAN+U", "program": "dft", "energy_above_hull_meV_per_atom": 20}, "notes_on_the_results": {"notes": ["By their coarse meshes of k-points, the list's energies can be several meV off.", "This is the lowest state found from nine collinear starts. The list's distances and energies, per Cr or Mo atom, are from rougher runs with fewer k-points, on the structure relaxed from parallel spins. With the full k-points, and relaxed only where that promised a gain, the best other state lies 6.1 meV per Cr or Mo atom higher. The gap depends on the magnetic order: on the k-points of the final runs in r²SCAN+U, an order with opposed spins at +6.1 meV per Cr or Mo atom has a gap about 0.3 eV wider than the given order's. The list leaves out further states, from +7.5 up."]}}